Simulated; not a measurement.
{"formula": "Ni2Pd5Cu", "space_group": "I4/mmm", "property": "Bader charges", "method": {"name": "r²SCAN, with Bader's analysis of the density", "program": "our DFT code", "known_error": "In our tests on over 100 crystals, our DFT code's and VASP's mean charges of an element differed by 0.01 e in the median, and by about 0.3 e at most, in perchlorates, where our DFT code's match a calculation with all the electrons."}, "notes": ["Sites are numbered by element in the order of the structure's list, and are given only where an element's atoms differ by 0.05 e or more.", "A Bader charge is not an oxidation state: in a salt it's usually smaller, and in an alloy it also counts how the atoms share the space.", "Our own script averages the atoms' charges, and gives any maximum of the density on a bond between two like atoms of a non-metal or metalloid to those atoms.", "Electrons between the atoms, as in an electride, count as an atom's unless the density has a maximum there.", "The remaining notes are on the crystal's structure and ground state.", "r²SCAN can give a metal moments that are too large, or that the real one lacks, and can choose the wrong order."], "caution": "The crystal's structure or ground state is in some doubt; see the notes after the results.", "structure": {"cell": {"a": 6.244, "c": 5.653}, "sites": [["Ni", "4c", 0, 0.5, 0], ["Pd", "2a", 0, 0, 0], ["Pd", "8f", 0.25, 0.25, 0.25], ["Cu", "2b", 0, 0, 0.5]], "relaxed_in": "r²SCAN", "starting_structure": "a calculated one from the Alexandria database"}, "values": {"mean_charges_e": {"Ni": 0.36, "Pd": -0.2, "Cu": 0.28}, "charges_of_unlike_sites_e": {"Pd1": -0.09, "Pd2": -0.23}, "mean_basin_volumes_Å3": {"Ni": 11.2, "Pd": 15.3, "Cu": 11.0}}, "ground_state": {"method": "r²SCAN", "program": "our DFT code", "energy_above_hull_meV_per_atom": 93, "magnetic_order": "antiferromagnetic", "kind_of_order_is_decided_in_this_method": false}, "notes_on_the_results": {"notes": ["The remaining notes are on the crystal's structure and ground state.", "The magnetic order is undecided, since the lowest states are too close to rank with confidence.", "In its magnetic order, a distortion strains the crystal by up to 0.2%, which is averaged out in the structure that is given."]}, "run_times": {"this_property": ["Our DFT code, r²SCAN single point with Bader charges (16 atoms, 384 k-points, spin-polarised): 5.7 min on 16 vCPUs (AMD EPYC)."]}}